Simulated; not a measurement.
{"formula": "Ca2MoO4", "space_group": "Pbca", "property": "phonon spectrum", "method": {"name": "harmonic phonons by finite displacements in r²SCAN+U", "program": "The DFT code for the forces and phonopy 4.13 for the interpolation, with our own scripts for the force constants and sums", "known_error": "In our tests of r²SCAN on magnetic insulators, mostly with a U, the highest optical frequency at Γ, without any longitudinal shift, was typically 1% from the measured one and at worst 35% (17 crystals), and the entropy, which lacks the spins' part, up to 22% too low (4)."}, "notes": ["The force constants are from frozen waves at 8 distinct wavevectors, on a superlattice that is at least 11 Å across.", "The LO–TO splitting is from Born charges and ε∞ found by perturbation theory with PBEsol+U, on the crystal as relaxed in PBEsol+U, with a U of 4.38 eV on Mo, so the longitudinal modes and the highest frequency are less sure than the rest.", "The sums over the modes are given whether or not the crystal survives to each temperature, and leave out anharmonicity, thermal expansion and the spins' part.", "An instability between the calculated wavevectors could be missed, as could a weak one to a uniform strain.", "The Debye temperature is that of a Debye spectrum with the same mean frequency, and can lie far from the usual one, which rests on the sound waves.", "The dispersion's lines are in the reciprocal axes of the conventional cell, and run from Γ up to the wave that doubles the primitive cell. A point with * is interpolated, which is least sure for the lowest branches, and can make a real mode imaginary. At ζ = 0 the longitudinal modes have their shift for that direction.", "Wavevectors q are in the reciprocal axes of the conventional cell.", "The remaining notes are on the crystal's structure and ground state.", "The gap in r²SCAN+U may be too narrow, but a U on Mo or W can also open a gap in a crystal that is really a metal.", "r²SCAN+U can choose the wrong magnetic order, or give one to a crystal that really has none."], "structure": {"cell": {"a": 5.575, "b": 5.692, "c": 11.647}, "sites": [["Ca", "8c", 0.0089, 0.0553, 0.35], ["Mo", "4a", 0, 0, 0], ["O", "8c", 0.0875, 0.0356, 0.8334], ["O", "8c", 0.1971, 0.2103, 0.5333]], "relaxed_in": "r²SCAN+U (U = 2.7 eV on Mo)", "starting_structure": "a calculated one from the Alexandria database"}, "values": {"has_imaginary_modes": false, "highest_frequency_cm-1": 741, "optical_frequencies_at_gamma_cm-1": [82, 87, 132, 134, 136, 137, 146, 163, 166, 175, 181, 183, 186, 189, 192, 202, 209, 209, 217, 218, 224, 227, 227, 235, 235, 240, 241, 244, 248, 248, 256, 260, 261, 267, 268, 276, 286, 288, 293, 297, 309, 312, 325, 326, 327, 329, 332, 334, 339, 345, 350, 378, 379, 381, 389, 392, 393, 394, 397, 412, 416, 417, 422, 429, 437, 489, 491, 506, 512, 520, 524, 534, 542, 556, 596, 615, 643, 648, 697, 740, 740], "frequencies_at_zone_boundary_cm-1": {"q = (0, 0, 1/2)": [53, 53, 53, 53, 97, 97, 138, 138, 155, 155, 158, 158, 172, 172, 188, 188, 194, 194, 208, 208, 215, 215, 218, 218, 228, 228, 232, 232, 235, 235, 241, 241, 250, 250, 260, 260, 277, 277, 288, 288, 293, 293, 300, 300, 321, 321, 324, 324, 334, 334, 340, 340, 345, 345, 382, 382, 385, 385, 387, 387, 404, 404, 414, 414, 419, 419, 442, 442, 502, 502, 514, 514, 526, 526, 551, 551, 604, 604, 646, 646, 705, 705, 740, 740], "q = (1/2, 0, 0)": [78, 78, 103, 103, 107, 107, 113, 113, 133, 133, 151, 151, 155, 155, 176, 176, 186, 186, 194, 194, 206, 206, 220, 220, 232, 232, 235, 235, 238, 238, 241, 241, 258, 258, 267, 267, 274, 274, 282, 282, 293, 293, 302, 302, 311, 311, 333, 333, 342, 342, 342, 342, 354, 354, 358, 358, 391, 391, 395, 395, 408, 408, 431, 431, 434, 434, 449, 449, 508, 508, 541, 541, 556, 556, 573, 573, 577, 577, 599, 599, 721, 721, 726, 726], "q = (1/2, 0, 1/2)": [84, 84, 84, 84, 119, 119, 119, 119, 144, 144, 144, 144, 158, 158, 158, 158, 200, 200, 200, 200, 213, 213, 213, 213, 231, 231, 231, 231, 241, 241, 241, 241, 250, 250, 250, 250, 278, 278, 278, 278, 299, 299, 299, 299, 327, 327, 327, 327, 343, 343, 343, 343, 354, 354, 354, 354, 391, 391, 391, 391, 422, 422, 422, 422, 438, 438, 438, 438, 529, 529, 529, 529, 560, 560, 560, 560, 591, 591, 591, 591, 723, 723, 723, 723], "q = (1/2, 1/2, 0)": [88, 88, 88, 88, 125, 125, 125, 125, 137, 137, 137, 137, 148, 148, 148, 148, 176, 176, 176, 176, 198, 198, 198, 198, 212, 212, 212, 212, 223, 223, 223, 223, 261, 261, 261, 261, 302, 302, 302, 302, 305, 305, 305, 305, 324, 324, 324, 324, 348, 348, 348, 348, 363, 363, 363, 363, 385, 385, 385, 385, 429, 429, 429, 429, 452, 452, 452, 452, 510, 510, 510, 510, 543, 543, 543, 543, 573, 573, 573, 573, 724, 724, 724, 724], "q = (1/2, 1/2, 1/2)": [88, 88, 88, 88, 125, 125, 125, 125, 137, 137, 137, 137, 149, 149, 149, 149, 168, 168, 168, 168, 199, 199, 199, 199, 214, 214, 214, 214, 237, 237, 237, 237, 264, 264, 264, 264, 286, 286, 286, 286, 307, 307, 307, 307, 321, 321, 321, 321, 354, 354, 354, 354, 357, 357, 357, 357, 389, 389, 389, 389, 438, 438, 438, 438, 440, 440, 440, 440, 508, 508, 508, 508, 554, 554, 554, 554, 567, 567, 567, 567, 724, 724, 724, 724], "q = (0, 1/2, 0)": [88, 88, 100, 100, 103, 103, 120, 120, 142, 142, 146, 146, 159, 159, 160, 160, 183, 183, 183, 183, 207, 207, 224, 224, 240, 240, 241, 241, 251, 251, 251, 251, 264, 264, 272, 272, 276, 276, 278, 278, 298, 298, 310, 310, 311, 311, 317, 317, 335, 335, 335, 335, 361, 361, 373, 373, 378, 378, 391, 391, 411, 411, 423, 423, 435, 435, 443, 443, 496, 496, 536, 536, 561, 561, 578, 578, 580, 580, 603, 603, 726, 726, 730, 730], "q = (0, 1/2, 1/2)": [95, 95, 95, 95, 114, 114, 114, 114, 134, 134, 134, 134, 162, 162, 162, 162, 190, 190, 190, 190, 219, 219, 219, 219, 235, 235, 235, 235, 252, 252, 252, 252, 271, 271, 271, 271, 273, 273, 273, 273, 299, 299, 299, 299, 314, 314, 314, 314, 334, 334, 334, 334, 365, 365, 365, 365, 389, 389, 389, 389, 414, 414, 414, 414, 439, 439, 439, 439, 521, 521, 521, 521, 565, 565, 565, 565, 596, 596, 596, 596, 728, 728, 728, 728]}, "dispersion_cm-1": {"(ζ, 0, 0)": {"ζ = 0": [0, 0, 0, 82, 87, 132, 134, 136, 137, 146, 163, 166, 175, 181, 187, 188, 189, 192, 202, 209, 209, 217, 218, 224, 227, 227, 235, 235, 240, 244, 248, 248, 254, 256, 260, 261, 267, 268, 285, 286, 292, 293, 297, 309, 312, 325, 326, 327, 329, 332, 334, 345, 350, 354, 377, 381, 389, 392, 393, 394, 397, 412, 417, 417, 422, 429, 437, 443, 489, 491, 512, 517, 520, 524, 542, 556, 596, 615, 643, 648, 673, 697, 740, 740], "ζ = 1/4*": [57, 62, 79, 88, 103, 107, 128, 132, 136, 149, 149, 159, 163, 164, 172, 180, 183, 186, 196, 197, 208, 211, 219, 222, 223, 228, 233, 239, 240, 244, 244, 253, 259, 265, 268, 268, 269, 279, 282, 283, 290, 296, 299, 302, 312, 312, 324, 327, 330, 337, 341, 344, 351, 358, 364, 369, 389, 396, 396, 399, 406, 409, 416, 426, 429, 436, 438, 447, 499, 514, 514, 526, 527, 537, 559, 563, 585, 605, 620, 630, 694, 705, 736, 739], "ζ = 1/2": [78, 78, 103, 103, 107, 107, 113, 113, 133, 133, 151, 151, 155, 155, 176, 176, 186, 186, 194, 194, 206, 206, 220, 220, 232, 232, 235, 235, 238, 238, 241, 241, 258, 258, 267, 267, 274, 274, 282, 282, 293, 293, 302, 302, 311, 311, 333, 333, 342, 342, 342, 342, 354, 354, 358, 358, 391, 391, 395, 395, 408, 408, 431, 431, 434, 434, 449, 449, 508, 508, 541, 541, 556, 556, 573, 573, 577, 577, 599, 599, 721, 721, 726, 726]}, "(0, ζ, 0)": {"ζ = 0": [0, 0, 0, 82, 87, 132, 134, 136, 137, 151, 163, 166, 175, 181, 183, 187, 189, 192, 202, 209, 212, 217, 218, 224, 227, 227, 235, 240, 240, 241, 244, 248, 248, 256, 260, 261, 267, 276, 286, 288, 291, 293, 297, 309, 321, 325, 326, 327, 329, 332, 339, 345, 350, 356, 379, 381, 389, 392, 393, 394, 397, 412, 416, 417, 417, 422, 429, 437, 489, 491, 506, 520, 524, 534, 542, 556, 596, 615, 639, 648, 690, 697, 740, 740], "ζ = 1/4*": [54, 60, 87, 101, 109, 115, 117, 126, 138, 144, 152, 158, 159, 168, 169, 171, 173, 191, 198, 199, 210, 212, 214, 216, 223, 238, 240, 240, 244, 248, 252, 253, 263, 266, 269, 275, 276, 282, 283, 287, 293, 294, 296, 305, 311, 317, 318, 324, 331, 331, 332, 344, 355, 371, 376, 378, 379, 383, 386, 395, 406, 407, 418, 420, 428, 432, 437, 439, 493, 496, 525, 527, 536, 544, 546, 570, 585, 608, 619, 635, 704, 706, 738, 740], "ζ = 1/2": [88, 88, 100, 100, 103, 103, 120, 120, 142, 142, 146, 146, 159, 159, 160, 160, 183, 183, 183, 183, 207, 207, 224, 224, 240, 240, 241, 241, 251, 251, 251, 251, 264, 264, 272, 272, 276, 276, 278, 278, 298, 298, 310, 310, 311, 311, 317, 317, 335, 335, 335, 335, 361, 361, 373, 373, 378, 378, 391, 391, 411, 411, 423, 423, 435, 435, 443, 443, 496, 496, 536, 536, 561, 561, 578, 578, 580, 580, 603, 603, 726, 726, 730, 730]}, "(0, 0, ζ)": {"ζ = 0": [0, 0, 0, 82, 87, 132, 134, 136, 137, 146, 163, 166, 175, 181, 183, 187, 192, 192, 202, 209, 209, 218, 221, 224, 227, 227, 235, 240, 241, 243, 244, 248, 248, 256, 260, 261, 268, 276, 277, 286, 288, 293, 297, 309, 312, 325, 327, 327, 329, 332, 334, 339, 345, 350, 377, 379, 381, 389, 393, 394, 397, 411, 412, 417, 417, 422, 437, 444, 491, 506, 512, 515, 524, 534, 542, 556, 596, 615, 643, 648, 697, 697, 740, 740], "ζ = 1/4*": [27, 28, 50, 74, 76, 132, 135, 138, 141, 143, 164, 168, 173, 179, 179, 186, 191, 193, 207, 212, 213, 218, 220, 222, 225, 231, 231, 232, 236, 238, 246, 246, 247, 256, 256, 260, 275, 276, 281, 289, 290, 293, 296, 307, 315, 324, 325, 327, 329, 332, 337, 339, 344, 349, 380, 380, 383, 387, 390, 391, 400, 409, 412, 416, 418, 421, 438, 443, 495, 506, 513, 515, 524, 530, 545, 555, 598, 611, 644, 647, 701, 701, 740, 740], "ζ = 1/2": [53, 53, 53, 53, 97, 97, 138, 138, 155, 155, 158, 158, 172, 172, 188, 188, 194, 194, 208, 208, 215, 215, 218, 218, 228, 228, 232, 232, 235, 235, 241, 241, 250, 250, 260, 260, 277, 277, 288, 288, 293, 293, 300, 300, 321, 321, 324, 324, 334, 334, 340, 340, 345, 345, 382, 382, 385, 385, 387, 387, 404, 404, 414, 414, 419, 419, 442, 442, 502, 502, 514, 514, 526, 526, 551, 551, 604, 604, 646, 646, 705, 705, 740, 740]}}, "density_of_states": {"bin_width_cm-1": 40, "percent_of_modes": [0, 2, 5, 9, 8, 10, 10, 10, 9, 7, 7, 2, 3, 6, 4, 2, 0, 1, 3]}, "mean_frequency_cm-1": 327, "mean_frequency_by_element_cm-1": {"Ca": 222, "Mo": 244, "O": 401}, "debye_temperature_of_the_mean_frequency_K": 628, "widest_gap_cm-1": 35, "branch_groups": [{"branches": 68, "range_cm-1": [0, 454], "kinetic_energy_percent": {"O": 49, "Ca": 35, "Mo": 17}}, {"branches": 12, "range_cm-1": [489, 648], "kinetic_energy_percent": {"O": 93}}, {"branches": 4, "range_cm-1": [673, 741], "kinetic_energy_percent": {"O": 95}}], "zero_point_energy_meV_per_atom": 60.9, "vibrational_free_energy_meV_per_atom": {"50 K": 61, "100 K": 59, "200 K": 51, "298 K": 34, "600 K": -54, "1000 K": -227}, "vibrational_entropy_J_per_K_mol_atoms": {"50 K": 0.9, "100 K": 4.2, "200 K": 12.6, "298 K": 19.8, "600 K": 35.2, "1000 K": 47.5}, "isochoric_heat_capacity_J_per_K_mol_atoms": {"50 K": 2.3, "100 K": 8.0, "200 K": 16.1, "298 K": 19.9, "600 K": 23.5, "1000 K": 24.4}, "isochoric_specific_heat_at_298_K_J_per_g_K": 0.581, "mean_on_site_force_constant_N_per_m": {"Ca": 135, "Mo": 432, "O": 176}, "rms_displacement_along_one_axis_at_298_K_Å": {"Ca": 0.084, "Mo": 0.06, "O": 0.086}, "rms_displacement_along_one_axis_at_0_K_Å": {"Ca": 0.048, "Mo": 0.031, "O": 0.058}, "rms_displacement_by_axis_at_298_K_Å": {"Ca": {"a": 0.09, "b": 0.087, "c": 0.073}, "Mo": {"a": 0.057, "b": 0.057, "c": 0.066}, "O": {"a": 0.087, "b": 0.087, "c": 0.082}}}, "ground_state": {"method": "r²SCAN+U", "program": "dft", "energy_above_hull_meV_per_atom": 22, "magnetic_order": "antiferromagnetic"}, "notes_on_the_results": {"notes": ["The optical frequencies at Γ are without the shift of the longitudinal modes, which takes none above the highest.", "The zone's boundary is listed only where a wave doubles the cell. The softest mode there has 43% of its kinetic energy on Mo, 32% on Ca and 25% on O, and moves the atoms mostly along b.", "The forces are those of its calculated antiferromagnetic order at 0 K."]}, "run_times": {"this_property": ["r²SCAN+U single point, 103 runs (spin-polarised): from 32 s (28 atoms, 64 k-points) to 3.3 min (56 atoms, 32 k-points) on 16 vCPUs (AMD EPYC), summing to 3.0 h.", "PBEsol+U single point, 2 runs (28 atoms, 24 k-points, spin-polarised): 28 to 34 s each on 4 vCPUs (AMD EPYC).", "PBEsol+U single point (28 atoms, 100 k-points, spin-polarised): 29 s on 16 vCPUs (AMD EPYC).", "PBEsol+U search for the lowest filling of the orbitals (28 atoms, 8 k-points, spin-polarised, light settings): 1.7 min on 4 vCPUs (AMD EPYC).", "PBEsol+U relaxation (28 atoms, 24 k-points, spin-polarised, 7 steps): 27 s on 16 vCPUs (AMD EPYC).", "PBEsol+U single point with band energies, 2 runs (28 atoms, 100 k-points, spin-polarised): 24 s (bands at 10 k-points) and 47 s (bands at 77 k-points) on 16 vCPUs (AMD EPYC).", "PBEsol+U DFPT permittivity and Born charges with their ground state (28 atoms, 48 k-points, 192-point k-mesh for the field's response in a reduced basis, spin-polarised): 8.8 min on 16 vCPUs (AMD EPYC).", "phonopy, phonon spectrum and thermal properties from given force constants (28 atoms): 4 s on 4 vCPUs (AMD EPYC).", "phonopy, phonon density of states from given force constants (28 atoms): 3 s on 4 vCPUs (AMD EPYC).", "phonopy, phonon dispersion from given force constants (28 atoms): 3 s on 4 vCPUs (AMD EPYC).", "Together these used 51 vCPU-hours."]}}